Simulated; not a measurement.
{"formula": "Cu2ZrSi", "space_group": "Cmcm", "property": "Bader charges", "method": {"name": "r²SCAN, with Bader's analysis of the density", "program": "our DFT code", "known_error": "In our tests on over 100 crystals, our DFT code's and VASP's mean charges of an element differed by 0.01 e in the median, and by about 0.3 e at most, in perchlorates, where our DFT code's match a calculation with all the electrons."}, "notes": ["A Bader charge is not an oxidation state: in a salt it's usually smaller, and in an alloy it also counts how the atoms share the space.", "Our own script averages the atoms' charges, and gives any maximum of the density on a bond between two like atoms of a non-metal or metalloid to those atoms.", "Electrons between the atoms, as in an electride, count as an atom's unless the density has a maximum there."], "structure": {"cell": {"a": 3.938, "b": 9.434, "c": 6.249}, "sites": [["Cu", "8f", 0, 0.129, 0.0544], ["Zr", "4c", 0, 0.4166, 0.25], ["Si", "4c", 0, 0.7044, 0.25]], "relaxed_in": "r²SCAN", "starting_structure": "a calculated one from the Alexandria database"}, "values": {"mean_charges_e": {"Cu": -0.49, "Zr": 1.61, "Si": -0.63}, "mean_basin_volumes_Å3": {"Cu": 14.0, "Zr": 13.9, "Si": 16.2}}, "ground_state": {"method": "r²SCAN", "program": "our DFT code", "energy_above_hull_meV_per_atom": 81, "magnetic_order": "none"}, "run_times": {"this_property": ["Our DFT code, r²SCAN single point with Bader charges (8 atoms, 800 k-points): 46 s on 4 vCPUs (Intel Xeon)."]}}